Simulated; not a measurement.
{"formula": "Y2CoRu3", "space_group": "R-3m", "property": "surface energy and work function", "of": {"face": "(0 1 -1 2)", "terminations": ["CoRu, with Y at 0.93 Å beneath it as cut", "Y, with 2 Ru at 0.93 Å beneath it as cut"]}, "method": {"name": "r²SCAN on a slab", "program": "dft", "known_error": "In our r²SCAN tests on four faces of Fe and Ni, work functions were 0.25 to 1.0 eV too low, and Fe's mean surface energy matched measurement; other magnets' are untested."}, "notes": ["Those differ slightly, which adds to the error of any difference between the runs, and can by itself fail a check.", "The slab was started in the crystal's magnetic order, and no other was tried at the face.", "The surface stress is rough: in our test on one face of a metal, it went from 0.8 to 1.9 N/m with the mesh and the thickness.", "The moments are sizes, for each element's outermost atoms, however deep those lie. Each is within a sphere whose radius is about 0.4 of its atom's shortest bond, so a change in that bond at the face changes the value by that alone.", "The slab's two sides differ, so its energy and stress are their means, and any pair of numbers is in the order of the terminations.", "The slab is bare and stoichiometric. A learned potential (PET-OMat) chose its cut and starting positions, from which r²SCAN relaxed it, with its middle held. A reconstruction may have been missed, and no other thickness was tried.", "The remaining notes are on the crystal's structure and ground state.", "r²SCAN puts the magnetic metals Cr, Fe and Co too low in energy beside many of their compounds, so one that has been made can seem unstable, most of all where that element is among its competing phases.", "r²SCAN can give a metal moments that are too large, or that the real one lacks, and can choose the wrong order."], "values": {"mean_surface_energy_J_per_m2": 1.98, "work_function_eV": [3.97, 2.94], "mean_tensile_surface_stress_averaged_over_directions_N_per_m": 2.7, "outer_atoms_move_out_from_slab_middle_A": [{"Ru": -0.24, "Co": -0.23}, {"Y": 0.0}], "moment_within_spheres_of_topmost_atoms_μB": [{"Co": 1.85}, {"Co": 1.69}], "their_moment_within_spheres_in_the_crystal_μB": [{"Co": 1.6}, {"Co": 1.6}]}, "structure": {"cell": {"a": 5.273, "c": 12.816}, "sites": [["Y", "6c", 0, 0, 0.3756], ["Co", "3a", 0, 0, 0], ["Ru", "9d", 0.5, 0, 0.5]], "relaxed_in": "r²SCAN", "starting_structure": "a calculated one from the Materials Project", "slab": {"atoms": 18, "thickness_A": 11.2, "surface_cell": {"a": 5.27, "b": 5.25, "gamma": 90.0}}}, "ground_state": {"method": "r²SCAN", "program": "dft", "energy_above_hull_meV_per_atom": 12, "magnetic_order": "ferromagnetic"}, "notes_on_the_results": {"notes": ["The cut breaks 25.3 Y–Ru (3.08 Å), 10.8 Y–Co (3.09 Å), 7.2 Co–Ru (2.62 Å), 7.2 Ru–Ru (2.64 Å) and 7.2 Y–Y (3.19 to 3.23 Å) bonds per nm², for the two new faces together.", "Another cut of this face gives 1.9 J/m²."]}, "run_times": {"this_property": ["The learned potential PET-OMat, first guess at the structure, which DFT may not use (6 atoms): 8 s on 4 vCPUs (AMD EPYC).", "The learned potential PET-OMat, screening and relaxations of candidate slabs, 3 runs (at most 96 atoms): from 35 s (1 face) to 3.1 min (12 faces) on 16 vCPUs, summing to 4.3 min.", "r²SCAN relaxation in a fixed cell, 3 runs (spin-polarised, cell with vacuum): from 38 s (18 atoms, 49 k-points, 4 steps) to 7.7 min (36 atoms, 28 k-points, 9 steps) on 16 vCPUs, summing to 9.1 min.", "r²SCAN single point (18 atoms, 121 k-points, spin-polarised, cell with vacuum): 6.9 min on 4 vCPUs (Intel Xeon Platinum 8259CL).", "r²SCAN single point, 3 runs (spin-polarised): from 84 s (6 atoms, 2,178 k-points) to 3.9 min (18 atoms, 121 k-points, cell with vacuum) on 16 vCPUs (Intel Xeon), summing to 8.4 min.", "r²SCAN single point, 2 runs (6 atoms, 1,936 k-points, spin-polarised): 53 s to 4.5 min each on 4 vCPUs.", "r²SCAN single point, 3 runs (spin-polarised): from 80 s (12 atoms, 1,056 k-points) to 3.0 min (36 atoms, 66 k-points, cell with vacuum) on 16 vCPUs (AMD EPYC), summing to 5.8 min.", "r²SCAN single point (12 atoms, 1,188 k-points, spin-polarised): 8 s on one H100 GPU.", "r²SCAN relaxation in a fixed cell (18 atoms, 49 k-points, spin-polarised, cell with vacuum, 5 steps): 7 s on one H100 GPU.", "r²SCAN single point, 2 runs (spin-polarised, cell with vacuum): 2.8 min (18 atoms, 121 k-points) and 11 min (36 atoms, 66 k-points) on 16 vCPUs (AMD EPYC).", "r²SCAN relaxation in a fixed cell, 2 runs (36 atoms, 28 k-points, spin-polarised, cell with vacuum): 17 min (6 steps) and 19 min (8 steps) on 16 vCPUs (AMD EPYC).", "Together these used 22 vCPU-hours and 14 s of an H100.", "These runs were for 6 cuts of its faces together."]}}